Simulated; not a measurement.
{"film": "amorphous In–Ga–Sn oxide (In:Ga:Sn = 1:1:1)", "defect": "an oxygen vacancy", "method": "Plane-wave PAW DFT in our DFT code, at the one k-point (¼, ¼, ¼) and at the film's own fixed lattice. r²SCAN found the structures, with the middle of a smooth cutoff at 330 eV in the searches and then at 540 eV. HSE06, DD-PBE0 and HISS are single points at those structures, at 510 eV. DD-PBE0 has 1/ε∞ = 0.269 of exact exchange, by the film's calculated ε∞, and HISS is a double range-separated hybrid. An even number of electrons was relaxed without spin, and then tested for a lower magnetic state in r²SCAN, but in the hybrids only at saddles with a narrow gap. \"HSE06, relaxed\" is no single point, but has each structure converged again in HSE06. At each charge DFT relaxed starting structures about the site, and for a full shell that stayed there a learned potential proposed more. The lowest form at the site was taken, which needn't be the lowest in the cell. Where hops were searched, it then settled, step by step, into any lower minimum that it reaches with its electrons kept, either over less than 0.2 eV or, if that minimum is no hop away, by a way no higher than its lowest hop. Values are for the settled form unless they say otherwise. A vacancy lies at that O site of the perfect film which is left over when all O are matched to those by the least movement, so it can move while trapped electrons stay on some of the same metals. An ionised one often settles at another site, and its main level then includes that move. Annealing, which wasn't done, would let an ionised one find lower sites and the glass close up further about it, and so raise its levels. Where no other start held two electrons, some moved metals or an O by 1 to 3 Å to make room for them, and how fast such a form arises is unknown. A formation energy has the Fermi level at the conduction edge, counts O from ½O₂ and H from ½H₂ at rest, and has Kumagai and Oba's correction for a charge's images. A level (q/q′) is the Fermi level at which those charges tie. Levels are counted from the same method's conduction edge in the perfect cell, with its atoms at rest, so a negative one is in the gap and a positive one in the band. A hop moves an O or H by over 1.5 Å to another site, or changes what an H is bonded to. It keeps any trapped electrons at every minimum and saddle on its way, and in r²SCAN has a barrier back of at least 0.15 eV. Its barrier is r²SCAN's highest saddle over the start, with no zero-point energy or correction for images. Where it has several, those within 0.1 eV of that one were tested too, and some lower ones, as where its prefactor is large. Its rate adds the waiting time over any of them that lengthens the wait by a quarter or more in some method. An untested one may still be the slowest. A rate is along that one way, and counts no time in any minimum but the start. A hop's end may fall further. A single hop may be undone, so these aren't the activation energies of diffusion. Rates are from harmonic transition-state theory with quantum modes and no thermal expansion, times Skodje and Truhlar's tunnelling factor for a parabolic barrier. A prefactor is one saddle's rate divided by exp(−barrier/kT), so it includes the zero-point energy, which the barrier leaves out. Every method's rate has r²SCAN's prefactor, in which any other mode within 15 cm⁻¹ of zero counts as 15. A site that has no such form, as one that traps nothing, has no value. A hop is a site's lowest of its sort in r²SCAN, even where the defect would sooner ionise. A site has no value where none of that sort was converged, and may have none where its search suggests a lower one, so those that have one needn't be typical. Nor has it one in a method in which the hop is shallow, with a filled level at its start or a counted saddle over the conduction edge or within 0.3 eV of it. Two sites of a cell that give the same values, as where they lead to one form, count once. Each quantity is over the sites that have it in all the methods shown, and a method that lacks over a fifth of its sites isn't shown. Sites are grouped by the metals about the vacant site, the hydroxyl's O or the hydride, and for a level about the O that was taken out.", "film's_making": "The film is modelled by 6 cubic and periodic cells of 152 atoms, with no surface and no hydrogen of their own. They're fully oxidised (In at +3, Ga at +3, Sn at +4), so no cation dopes them, and they have no carriers. A learned potential cooled each from a melt, at 30 K/ps from 1,900 to 700 K, at no pressure. Its cations began mixed at random, and cells so small can't show whether they would separate. r²SCAN relaxed the cells to zero pressure, though a cube keeps a shear stress, mostly of 1 to 2 GPa, and aged them: it put a vacancy (neutral, and +2) or a proton at each O, or a hydride beside each metal atom, relaxed, undid that and relaxed again, and kept forms that were over 0.04 eV lower with no O–O or metal–metal bond. A wider search can still find lower ones. A sputtered or ALD film isn't made so, and its structure may differ.", "known_errors": {"levels": "A random sample of defects was repeated, across some tens of amorphous oxides of In or Sn with various other cations. At the same structures, 34 r²SCAN levels differed in VASP by 0.03 eV, and 70 formation energies by 0.05 (root mean squares; 2 and 4% of the gap). From each method's conduction edge, 136 levels lay on average 0.53 eV higher in r²SCAN than in the RPA with G₀W₀'s edge, and 0.38 higher in HSE06 (20 and 14% of G₀W₀'s gap). DD-PBE0's and HISS's differed from the RPA's by 2 and 4% of it (root mean squares), though their gaps are 19 and 23% wider. None of those was a one-electron level, or that of a hydroxyl's own search. The following tests are of the same methods in amorphous In–Ga–Zn oxides, and not in this film. At 34 sites r²SCAN's search was repeated with twice the effort and another seed. Of their 60 forms, 49 kept their energy within 0.05 eV. Seven came out lower, by up to 0.4 eV (about 30% of r²SCAN's gap), and four higher, by up to 0.75. Forms in five compositions were relaxed again in cells eight times as large, in r²SCAN at the lower cutoff and with no new search. Some bare vacancies then gave their electrons to the band, and fell by 0.4 to 1.5 eV (30% of r²SCAN's gap or more), so the small cell can hold forms that a film wouldn't. They were all three neutral ones whose filled level lay within 0.3 eV of the conduction edge, three of 13 from there to 0.7, and seven of nine at +1 within 0.6, but none of 13 deeper forms. With electrons kept at the defect, 39 levels moved by 0.05 eV (root mean square; 4% of that gap), and 81 formation energies by 0.06, but 20 others, in which more than five atoms move over 0.5 Å, by 0.18 (15%). Where the ionised vacancy barely stays at its site, how far it settles depends on the search. ", "hops": "A random sample of defects was repeated, across some tens of amorphous oxides of In or Sn with various other cations. At the same structures, 55 r²SCAN barriers differed in VASP by 0.04 eV (root mean square; 5% of their mean). Against the RPA at the same structures, 227 barriers differed by 14% of their mean in r²SCAN, 8% in HSE06, 7% in DD-PBE0 and 18% in HISS (root mean squares). On average r²SCAN's were 7% lower, and HISS's 7% higher. The following tests are of the same methods in amorphous In–Ga–Zn oxides, and not in this film. At 34 sites r²SCAN's search was repeated with twice the effort and another seed. Of their 50 lowest barriers, 37 stayed within 0.05 eV. The rest moved by a median of 24%, and three several-fold, mostly as the defect began in another form. At the full cutoff and with opposite finite differences, 12 hops' r²SCAN prefactors moved by 0.08 of a decade (root mean square; 20%), but the harmonic approximation itself wasn't tested. Converged again in cells eight times as large, in r²SCAN at the lower cutoff, 61 barriers moved by 0.10 eV (root mean square; 12% of their mean), and most where the defect rearranges the film widely. Nine more had saddles whose filled level lay over r²SCAN's conduction edge or within 0.3 eV of it, and at least four of those ionised. Even with their electrons kept at the defect, the nine fell by 25% on average (17% in HSE06 at those structures), and two by over 75%. "}, "lab_check": {"levels": "Nothing that this method gives for defects in this film has been checked against measurements. Against six measured amorphous oxides with Sn or Mg, HSE06's gaps were on average 31% too narrow, and HISS's and DD-PBE0's 12 and 15% off (root mean squares). What follows is of the same method in oxides of In, Ga and Zn alone. We found no measured thermodynamic level or formation energy of this defect in an amorphous film, so those and their trends with composition are unchecked. In crystalline ZnO, each method makes the vacancy deep, with no stable +1 charge, as is observed. Its filled level's depth there was 32% (1.0 eV) less than its absorption peak's energy in HSE06, which misses our bar of 0.8 eV, and 9 to 11% less in DD-PBE0 and HISS. With no bar set, 53 neutral vacancies' filled levels in amorphous InGaZnO₄ were compared with the mean optical depths of states in two sorts of transistor, which were put down to vacancies only by comparison with DFT. On average HSE06's were 17 and 31% too shallow, DD-PBE0's 36 and 13% too deep, and HISS's within 15%. HSE06's gap of amorphous InGaZnO₄ is 21% under measured ones, and DD-PBE0's and HISS's are 8 to 9% over.", "hops": "Nothing that this method gives for defects in this film has been checked against measurements. Against six measured amorphous oxides with Sn or Mg, HSE06's gaps were on average 31% too narrow, and HISS's and DD-PBE0's 12 and 15% off (root mean squares). What follows is of the same method in oxides of In, Ga and Zn alone. We found no measured barrier or rate that is known to be this defect's, so these values are unchecked. Models of films' anneals and transistors' drift that were built on like calculations have missed their tests against measurements."}, "density_g/cm³": 6.24, "sites": "12 in 6 cells, each chosen at random, apart from its cell's others", "of_which_are_in_a_lower_form_of_their_cell,_to_which_the_defect_led,_and_needn't_be_typical": 3, "mean_gap_eV": {"r²SCAN": 1.47, "HSE06": 2.5, "DD-PBE0": 3.39, "HISS": 3.48, "HSE06, relaxed": 2.56}, "sites_that_trap_no_further_electrons_in_r²SCAN,_which_alone_searched_them": 0, "other_sites_by_their_stable_charge_at_the_conduction_edge,_before_any_hop": {"r²SCAN": {"+2": 10, "0": 2}, "HSE06": {"+2": 9, "0": 3}, "DD-PBE0": {"+2": 7, "0": 5}, "HSE06, relaxed": {"0": 3}}, "sites_whose_lowest_way_out_found_in_r²SCAN_is_to_ionise,_by_charge": {"0": 11}, "the level (+2/0) from the conduction edge, in eV": {"sites": 11, "mean": {"r²SCAN": 0.53, "HSE06": 0.37, "DD-PBE0": 0.0, "HISS": 0.05, "HSE06, relaxed": 0.32}, "standard_deviation": {"r²SCAN": 0.42, "HSE06": 0.45, "DD-PBE0": 0.46, "HISS": 0.51, "HSE06, relaxed": 0.44}, "least": {"r²SCAN": -0.18, "HSE06": -0.41, "DD-PBE0": -0.79, "HISS": -0.84, "HSE06, relaxed": -0.42}, "most": {"r²SCAN": 0.97, "HSE06": 0.88, "DD-PBE0": 0.53, "HISS": 0.69, "HSE06, relaxed": 0.84}, "note": "At 1 of those 11 sites it rests on a form that is shallow in r²SCAN, with a filled level over the conduction edge or within 0.3 eV of it, and half or more of such forms ionised in a larger cell of an In–Ga–Zn oxide."}, "the level (+2/0) from the conduction edge once each charge has made the most downhill of its lowest few hops, if any, in eV": {"sites": 10, "mean": {"r²SCAN": 0.53, "HSE06": 0.38, "DD-PBE0": 0.01, "HISS": 0.07, "HSE06, relaxed": 0.33}, "standard_deviation": {"r²SCAN": 0.44, "HSE06": 0.44, "DD-PBE0": 0.44, "HISS": 0.46, "HSE06, relaxed": 0.43}, "least": {"r²SCAN": -0.14, "HSE06": -0.31, "DD-PBE0": -0.69, "HISS": -0.66, "HSE06, relaxed": -0.36}, "most": {"r²SCAN": 1.1, "HSE06": 0.92, "DD-PBE0": 0.56, "HISS": 0.69, "HSE06, relaxed": 0.85}, "note": "At 1 of those 10 sites it rests on a form that is shallow in r²SCAN, with a filled level over the conduction edge or within 0.3 eV of it, and half or more of such forms ionised in a larger cell of an In–Ga–Zn oxide."}, "the level (+2/0) from the conduction edge with both charges at the chosen site, before any settling elsewhere, in eV": {"sites": 10, "mean": {"r²SCAN": 0.4, "HSE06": 0.22, "DD-PBE0": -0.15, "HISS": -0.12, "HSE06, relaxed": 0.17}, "standard_deviation": {"r²SCAN": 0.32, "HSE06": 0.35, "DD-PBE0": 0.35, "HISS": 0.37, "HSE06, relaxed": 0.35}, "least": {"r²SCAN": 0.04, "HSE06": -0.14, "DD-PBE0": -0.51, "HISS": -0.49, "HSE06, relaxed": -0.2}, "most": {"r²SCAN": 0.94, "HSE06": 0.83, "DD-PBE0": 0.46, "HISS": 0.57, "HSE06, relaxed": 0.78}, "note": "At 1 of those 10 sites it rests on a form that is shallow in r²SCAN, with a filled level over the conduction edge or within 0.3 eV of it, and half or more of such forms ionised in a larger cell of an In–Ga–Zn oxide."}, "the formation energy at charge +2, in eV": {"sites": 12, "mean": {"r²SCAN": 2.2, "HSE06": 2.35, "DD-PBE0": 3.14, "HISS": 3.45, "HSE06, relaxed": 2.45}, "standard_deviation": {"r²SCAN": 0.67, "HSE06": 0.66, "DD-PBE0": 0.66, "HISS": 0.68, "HSE06, relaxed": 0.67}, "least": {"r²SCAN": 1.04, "HSE06": 1.25, "DD-PBE0": 2.04, "HISS": 2.33, "HSE06, relaxed": 1.38}, "most": {"r²SCAN": 3.14, "HSE06": 3.24, "DD-PBE0": 4.04, "HISS": 4.43, "HSE06, relaxed": 3.36}, "HSE06's_mean_by_the_metals": {"In3Sn": "2.28 at 3 sites", "InGa2": "2.57 at 3 sites", "InGaSn": "2.14 at 3 sites"}}, "the formation energy at charge 0, in eV": {"sites": 11, "mean": {"r²SCAN": 3.27, "HSE06": 3.08, "DD-PBE0": 3.13, "HISS": 3.54, "HSE06, relaxed": 3.09}, "standard_deviation": {"r²SCAN": 0.54, "HSE06": 0.59, "DD-PBE0": 0.6, "HISS": 0.68, "HSE06, relaxed": 0.59}, "least": {"r²SCAN": 2.42, "HSE06": 2.25, "DD-PBE0": 2.28, "HISS": 2.52, "HSE06, relaxed": 2.25}, "most": {"r²SCAN": 4.17, "HSE06": 3.98, "DD-PBE0": 4.04, "HISS": 4.52, "HSE06, relaxed": 3.96}, "note": "At 1 of those 11 sites it rests on a form that is shallow in r²SCAN, with a filled level over the conduction edge or within 0.3 eV of it, and half or more of such forms ionised in a larger cell of an In–Ga–Zn oxide."}, "the trapped electrons' Kohn–Sham level, where it's the highest filled one, at charge 0, from the conduction edge, in eV": {"sites": 11, "mean": {"r²SCAN": -0.71, "HSE06": -1.28, "DD-PBE0": -2.07, "HISS": -1.82, "HSE06, relaxed": -1.39}, "standard_deviation": {"r²SCAN": 0.29, "HSE06": 0.36, "DD-PBE0": 0.39, "HISS": 0.45, "HSE06, relaxed": 0.29}, "least": {"r²SCAN": -1.05, "HSE06": -1.68, "DD-PBE0": -2.5, "HISS": -2.3, "HSE06, relaxed": -1.75}, "most": {"r²SCAN": -0.07, "HSE06": -0.42, "DD-PBE0": -1.14, "HISS": -0.71, "HSE06, relaxed": -0.75}, "note": "It leaves out any site whose level is buried in the valence band in one of these methods, and so may be too shallow. At 1 of those 11 sites it rests on a form that is shallow in r²SCAN, with a filled level over the conduction edge or within 0.3 eV of it, and half or more of such forms ionised in a larger cell of an In–Ga–Zn oxide."}, "the barrier of the lowest hop found at charge +2 (the vacancy moves), in eV": {"sites": 10, "mean": {"r²SCAN": 0.72, "HSE06": 0.75, "DD-PBE0": 0.75, "HISS": 0.79, "HSE06, relaxed": 0.75}, "standard_deviation": {"r²SCAN": 0.34, "HSE06": 0.31, "DD-PBE0": 0.31, "HISS": 0.32, "HSE06, relaxed": 0.32}, "least": {"r²SCAN": 0.26, "HSE06": 0.24, "DD-PBE0": 0.24, "HISS": 0.2, "HSE06, relaxed": 0.25}, "most": {"r²SCAN": 1.13, "HSE06": 1.12, "DD-PBE0": 1.14, "HISS": 1.25, "HSE06, relaxed": 1.13}}, "log10 of the rate per second of the lowest hop found at charge +2 (the vacancy moves), at 100 °C": {"sites": 10, "mean": {"r²SCAN": 3.5, "HSE06": 3.1, "DD-PBE0": 3.0, "HISS": 2.5, "HSE06, relaxed": 3.1}, "standard_deviation": {"r²SCAN": 4.3, "HSE06": 3.9, "DD-PBE0": 3.9, "HISS": 3.8, "HSE06, relaxed": 4.0}}, "log10 of the rate per second of the lowest hop found at charge +2 (the vacancy moves), at 250 °C": {"sites": 10, "mean": {"r²SCAN": 6.2, "HSE06": 5.9, "DD-PBE0": 5.9, "HISS": 5.5, "HSE06, relaxed": 5.9}, "standard_deviation": {"r²SCAN": 3.0, "HSE06": 2.7, "DD-PBE0": 2.7, "HISS": 2.6, "HSE06, relaxed": 2.7}}, "log10 of the rate per second of the lowest hop found at charge +2 (the vacancy moves), at 400 °C": {"sites": 10, "mean": {"r²SCAN": 7.7, "HSE06": 7.5, "DD-PBE0": 7.5, "HISS": 7.2, "HSE06, relaxed": 7.5}, "standard_deviation": {"r²SCAN": 2.3, "HSE06": 2.1, "DD-PBE0": 2.0, "HISS": 1.9, "HSE06, relaxed": 2.1}}, "the barrier of the lowest hop found at charge 0 (the vacancy moves), in eV": {"sites": 6, "mean": {"DD-PBE0": 1.64}, "standard_deviation": {"DD-PBE0": 0.43}, "least": {"DD-PBE0": 1.06}, "most": {"DD-PBE0": 2.35}, "note": "In r²SCAN the defect would probably ionise first at 5 of them, and the hop is shallow at 5 of them, where a larger cell would probably lower its barrier."}, "log10 of the rate per second of the lowest hop found at charge 0 (the vacancy moves), at 100 °C": {"sites": 6, "mean": {"DD-PBE0": -7.2}, "standard_deviation": {"DD-PBE0": 5.5}}, "log10 of the rate per second of the lowest hop found at charge 0 (the vacancy moves), at 250 °C": {"sites": 6, "mean": {"DD-PBE0": -1.0}, "standard_deviation": {"DD-PBE0": 3.9}}, "log10 of the rate per second of the lowest hop found at charge 0 (the vacancy moves), at 400 °C": {"sites": 6, "mean": {"DD-PBE0": 2.4}, "standard_deviation": {"DD-PBE0": 3.0}}}